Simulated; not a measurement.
{"formula": "Cs2RbSbBr6", "space_group": "P2_1/c", "property": "orbital make-up of the electronic states", "method": {"name": "r²SCAN+rVV10, with Löwdin's projections of the states", "program": "our DFT code", "known_error": "In our tests on 61 crystals, our DFT code and VASP agreed within 0.05 eV on a centre and 1 point on a share nine times in ten, but another choice of orbitals often changes a share by 10 to 60% of itself, and typically moves a centre by 0.1 eV, or by 0.3 for an early metal's d and 0.7 for a metal's p."}, "notes": ["Our DFT code projects the states on free atoms' orbitals, made orthogonal by Löwdin's method, and our own script averages over energy, so counts and shares are approximate.", "A shell's centre is the mean energy of the middle 80% of its filled states, over all its element's atoms, and its marks are the means around their 10% and 90% points. Its count includes its share of the bonds, so a formally empty shell has one too.", "Energies are from the valence-band top, and states are counted down to −17 eV. A shell may have gaps between its marks, so its centre is a mean and needn't be a level. Weight in a distant band can pull a mark far out, and the centre too.", "The shares of the highest filled and the lowest empty state are means over any states that are degenerate with them. Those within 0.3 eV can differ, since a flatter band nearby can outweigh that state.", "The rest of the states lies in shells that aren't named, such as most elements' outer s, or in no orbital, as between the atoms. Most metals' empty p shells aren't projected on, so their neighbours' counts and shares take in part of that weight.", "The empty d shell of Cs isn't projected on, so the other atoms' shares take in part of that weight.", "These states are calculated without spin–orbit coupling, which would split Br 4p, Cs 5p, Rb 4p and Sb 5p.", "The remaining notes are on the crystal's structure and ground state.", "The gap of a halide in r²SCAN+rVV10 is typically 25 to 35% too narrow, by our tests.", "With spin–orbit coupling a gap in r²SCAN+rVV10 is usually too narrow, so it needn't be nearer the real one than the gap without."], "values": {"filled_shells": {"Cs 5p": {"electrons_per_atom": 6.0, "centre_eV": -7.17, "lower_mark_eV": -7.2, "upper_mark_eV": -7.1}, "Rb 4p": {"electrons_per_atom": 6.0, "centre_eV": -9.82, "lower_mark_eV": -9.9, "upper_mark_eV": -9.8}, "Sb 5s": {"electrons_per_atom": 2.0, "centre_eV": -7.31, "lower_mark_eV": -11.2, "upper_mark_eV": -0.1}, "Sb 5p": {"electrons_per_atom": 2.1, "centre_eV": null, "lower_mark_eV": null, "upper_mark_eV": -3.4}, "Br 4p": {"electrons_per_atom": 5.6, "centre_eV": -1.63, "lower_mark_eV": -3.2, "upper_mark_eV": -0.9}}, "shares_within_0.3_eV_of_the_valence_band_top_percent": {"Br 4p": 77, "Sb 5s": 20, "the rest": 3}, "shares_within_0.3_eV_of_the_conduction_band_bottom_percent": {"Sb 5p": 57, "Br 4p": 26, "the rest": 18}, "shares_of_the_highest_filled_state_percent": {"Br 4p": 78, "Sb 5s": 20, "the rest": 2}, "shares_of_the_lowest_empty_state_percent": {"Sb 5p": 56, "Br 4p": 21, "the rest": 23}}, "structure": {"cell": {"a": 7.794, "b": 8.727, "c": 14.209, "beta": 123.52}, "sites": [["Cs", "4e", 0.2901, 0.0846, 0.754], ["Rb", "2a", 0, 0, 0], ["Sb", "2d", 0.5, 0, 0.5], ["Br", "4e", 0.1862, 0.0173, 0.2701], ["Br", "4e", 0.2351, 0.6644, 0.0393], ["Br", "4e", 0.3835, 0.2171, 0.0436]], "relaxed_in": "r²SCAN+rVV10", "starting_structure": "a calculated one from the Alexandria database"}, "ground_state": {"method": "r²SCAN+rVV10", "program": "our DFT code", "energy_above_hull_meV_per_atom": 33, "magnetic_order": "none"}, "notes_on_the_results": {"notes": ["Part of Sb 5p lies far down, among the s bands, which pull its lower mark down to −12.7 eV, and can pull its centre too, which comes out at −4.25 eV, so neither is given as a value.", "The highest energy at which Cs 5p holds most of the states is −7.11 eV, and the next band begins 3.40 eV above that. The highest energy at which Rb 4p holds most of the states is −9.76 eV, and the next band begins 1.25 eV above that."]}, "run_times": {"this_property": ["Our DFT code, r²SCAN+rVV10 single point with density of states (20 atoms, 36 k-points, 245-point k-mesh for the density of states): 98 s on 16 vCPUs (Intel Xeon)."]}}